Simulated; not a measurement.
{"material": "amorphous SiO₂/largely crystalline HfO₂ with an oxide layer of 50% Li and 50% Nb", "family": "dipole layers between amorphous silica and largely crystalline hafnia", "design": {"dopant": "Li", "codopant": "Nb", "share": 50}, "added_cations_1e14_per_cm2": {"Li": 3.63, "Nb": 3.63}, "method": "Learned potentials made this structure. NEP89 quenched the two films, and PET-MAD relaxed them, and then, with every mass set to 25 u, melted the middle of the stack at 5000 K, held it at 3200 K for 4.5 ps, cooled it to 1400 K in 9 ps and then to 100 K, and relaxed it. r²SCAN at 500 eV (PAW, Γ point, dipole correction) then relaxed it for up to 12 steps, towards 0.12 eV/Å. Atoms tagged 0 stayed where the potentials put them, and those tagged 2 moved as one body. The undoped stacks' and crystalline oxides' values were calculated beforehand in the DFT code, with the same PAW files. A threshold shift is the vacuum step of a blank, which is the same stack with a layer of HfO₂, less this stack's.", "check_against_measurements": "This method missed its check: for six elements, differences between mean shifts were 0.32 V off, where 0.25 was allowed and predicting no change gives 0.44. That supports a large change's direction, and not its size. The other quantities are unchecked. No measured shift was compared for Li. No measured shift was compared for Nb.", "limits": "There is no silicon channel, gate metal or fixed charge, and the layer was put at the interface by hand. The potentials have no explicit long-range electrostatics. PET-MAD's energies favour large dipoles more than r²SCAN's do, so it probably exaggerates differences between layers. The slab's free faces can set its gap. The melt's height is fixed by an assumed volume for each oxide, which the added thickness mostly repeats.", "note": "This is one small glass. Its step scatters from glass to glass by 0.6 to 1.2 V, depending on the layer, so only the mean of many is a prediction. A state's shares are as the DFT code divides it among the atoms, and another division would give other shares.", "zero_of_the_shifts": "The blank only adds HfO₂ to HfO₂, which should shift nothing, yet its vacuum step lies 0.26 ± 0.05 V from that of the stack with no layer, for an unknown cause. So the zero of these shifts is unsure by about that much, and those from the blank were mostly more negative than the measured ones.", "threshold_shift_of_all_cells_V": {"mean": -0.575, "standard_error": 0.079, "cells": 125, "mean_from_the_stack_with_no_layer": -0.315}, "r2SCAN": {"vacuum_step_hafnia_less_silica_eV": 0.096, "slab_gap_eV": 2.582, "highest_filled_state_shares": {"O": 0.93, "Si": 0.0, "Hf": 0.06, "Nb": 0.0, "Li": 0.0}, "lowest_empty_state_shares": {"O": 0.3, "Si": 0.0, "Hf": 0.03, "Nb": 0.67, "Li": 0.0}, "threshold_shift_V": -1.123, "largest_force_left_eV_per_angstrom": 0.293, "dopants": {"Li": {"effective_coordination_number": 2.78, "oxygen_bond_angstrom": 1.94, "share_of_its_oxygens_on_Si": 0.6, "share_of_its_oxygens_on_Hf": 0.7}, "Nb": {"effective_coordination_number": 4.57, "oxygen_bond_angstrom": 1.915, "share_of_its_oxygens_on_Si": 0.06, "share_of_its_oxygens_on_Hf": 0.81}}, "Si_O_Si_bridges": 44, "oxygens_on_one_Si": 8, "O_O_bonds": 0}, "structure_from_the_learned_potentials": {"cell_angstrom": [10.5, 10.5, 28.0], "elements": "O Si O Si O O O O O O Si O Si O O O O Si O Si O O O Si O O Si O O O O Si Si Si O O Si O Si O O O O O O O Si Si Si O Si O Si Si O Si O O O O Si O Si Si O O O O O O Si O O Hf O O O O O O O Hf O O Hf O O Hf Hf Hf Hf O O O O O Hf O O O O O Hf O Hf Hf Hf O Hf O Hf Hf O O O Hf O Hf Hf O O O O Hf O O O O O O Hf O O Hf O O Hf O O Hf Hf O O O O O Nb O Nb Li O O Nb O O Li O O O O Nb Li O Li", "tags": "10001100010110110101101110011001111100011100111000100111100001000000010011211212221112221112221121211221212112211211211221221222211222112112221111111111111111111111", "positions_angstrom": [[0.83, 3.06, 10.206], [8.499, 0.38, 6.251], [6.005, 5.307, 7.843], [9.253, 5.872, 6.786], [5.28, 1.272, 13.949], [7.156, 3.552, 9.61], [2.183, 1.842, 8.032], [8.112, 10.235, 7.694], [0.698, 2.908, 6.111], [5.893, 9.225, 9.337], [9.8, 2.844, 6.958], [7.973, 6.554, 10.39], [1.014, 1.818, 9.173], [5.594, 0.103, 7.225], [2.416, 4.711, 11.365], [8.621, 1.231, 10.692], [1.512, 9.627, 7.7], [5.48, 9.449, 10.903], [10.091, 1.973, 8.295], [8.943, 7.523, 9.599], [4.561, 4.146, 9.807], [7.318, 10.379, 5.239], [6.453, 1.137, 9.421], [4.015, 4.397, 11.361], [6.832, 10.072, 11.632], [7.854, 5.862, 5.954], [1.434, 7.113, 5.937], [9.551, 9.652, 12.05], [2.792, 8.616, 9.641], [1.994, 0.681, 5.671], [9.397, 4.352, 7.325], [0.173, 8.499, 11.777], [8.371, 10.137, 11.061], [1.002, 3.955, 11.545], [0.227, 5.38, 14.357], [5.197, 8.077, 11.66], [5.011, 2.874, 6.036], [5.503, 6.865, 5.736], [4.252, 7.87, 5.744], [8.459, 9.104, 9.796], [4.03, 10.31, 11.135], [1.521, 0.551, 10.1], [9.069, 6.907, 8.049], [4.816, 9.271, 5.028], [10.424, 7.71, 10.366], [4.814, 5.616, 12.012], [5.534, 2.556, 13.074], [2.5, 8.381, 8.092], [2.096, 2.129, 6.427], [8.59, 2.023, 6.228], [2.506, 9.865, 10.65], [5.71, 4.23, 5.455], [5.738, 3.947, 8.719], [9.869, 5.892, 13.063], [6.683, 2.444, 11.899], [7.241, 2.099, 10.44], [10.247, 5.056, 11.664], [1.685, 7.072, 7.556], [0.053, 6.23, 5.818], [9.991, 10.393, 5.945], [1.025, 9.971, 6.17], [4.214, 3.043, 12.232], [6.66, 10.376, 8.406], [6.28, 5.552, 6.242], [3.852, 8.416, 7.21], [5.303, 1.534, 5.154], [3.381, 3.003, 6.002], [5.571, 2.79, 7.581], [1.128, 8.597, 5.342], [0.803, 3.129, 12.908], [5.718, 0.02, 5.601], [2.946, 6.941, 5.251], [1.357, 5.143, 19.315], [6.437, 1.049, 18.846], [6.506, 9.018, 21.152], [10.095, 4.581, 17.55], [4.82, 7.58, 18.813], [6.503, 3.771, 21.154], [3.189, 5.074, 17.39], [8.256, 3.445, 22.965], [8.256, 8.697, 22.965], [4.754, 4.886, 21.447], [6.439, 2.575, 17.251], [1.24, 10.301, 19.349], [9.845, 0.958, 18.861], [10.004, 9.019, 21.149], [1.262, 1.003, 22.912], [8.254, 10.134, 21.439], [1.162, 7.271, 15.251], [1.529, 3.826, 17.759], [7.088, 5.098, 14.899], [10.008, 1.045, 20.958], [4.756, 1.003, 22.912], [3.002, 3.772, 21.154], [5.823, 6.525, 14.606], [0.01, 7.188, 16.941], [4.756, 10.133, 21.44], [4.746, 10.425, 19.32], [1.253, 3.443, 22.972], [9.36, 1.575, 16.844], [5.988, 0.078, 16.897], [6.505, 6.296, 20.963], [3.004, 7.549, 22.544], [8.173, 5.04, 19.204], [3.004, 2.296, 22.539], [4.5, 7.2, 13.387], [10.005, 2.299, 22.54], [4.927, 8.971, 14.471], [3.073, 1.07, 18.83], [1.25, 8.696, 22.966], [1.255, 4.884, 21.447], [9.984, 6.357, 18.758], [8.302, 2.348, 19.08], [3.007, 1.049, 20.952], [8.13, 10.384, 19.315], [3.177, 6.563, 18.802], [4.751, 3.443, 22.968], [6.627, 6.648, 18.742], [4.826, 3.754, 17.844], [10.008, 3.768, 21.153], [8.248, 1.006, 22.909], [1.385, 7.694, 19.117], [1.261, 6.256, 22.916], [1.254, 10.135, 21.439], [8.386, 7.514, 18.9], [3.009, 6.299, 20.96], [3.003, 9.024, 21.157], [10.004, 6.295, 20.962], [8.257, 6.255, 22.918], [10.469, 7.428, 12.999], [8.264, 3.667, 17.63], [6.503, 1.046, 20.953], [4.756, 8.693, 22.965], [6.506, 7.547, 22.544], [2.679, 7.01, 13.98], [10.093, 9.852, 17.493], [10.005, 7.551, 22.541], [6.707, 5.091, 17.015], [8.315, 5.765, 13.398], [6.503, 2.298, 22.537], [8.257, 4.885, 21.445], [4.755, 6.252, 22.922], [1.084, 2.23, 18.813], [4.891, 5.118, 19.306], [8.69, 3.78, 15.389], [3.237, 2.557, 17.4], [9.671, 0.023, 15.666], [1.202, 3.194, 15.789], [1.34, 8.988, 17.725], [8.549, 4.844, 10.394], [1.659, 9.172, 11.869], [0.595, 9.246, 15.248], [6.289, 9.153, 15.808], [2.479, 7.664, 16.758], [10.006, 1.332, 14.333], [4.155, 10.458, 13.643], [8.062, 9.729, 15.162], [4.85, 2.395, 19.268], [6.626, 7.801, 16.898], [6.023, 3.695, 14.135], [10.386, 3.206, 14.632], [5.836, 1.629, 15.702], [2.648, 10.255, 17.317], [6.233, 6.587, 11.012]]}, "structure_after_r2SCAN": {"cell_angstrom": [10.5, 10.5, 28.0], "elements": "O Si O Si O O O O O O Si O Si O O O O Si O Si O O O Si O O Si O O O O Si Si Si O O Si O Si O O O O O O O Si Si Si O Si O Si Si O Si O O O O Si O Si Si O O O O O O Si O O Hf O O O O O O O Hf O O Hf O O Hf Hf Hf Hf O O O O O Hf O O O O O Hf O Hf Hf Hf O Hf O Hf Hf O O O Hf O Hf Hf O O O O Hf O O O O O O Hf O O Hf O O Hf O O Hf Hf O O O O O Nb O Nb Li O O Nb O O Li O O O O Nb Li O Li", "tags": "10001100010110110101101110011001111100011100111000100111100001000000010011211212221112221112221121211221212112211211211221221222211222112112221111111111111111111111", "positions_angstrom": [[1.044, 3.107, 10.049], [8.499, 0.38, 6.251], [6.005, 5.307, 7.843], [9.253, 5.872, 6.786], [5.341, 1.125, 14.024], [7.108, 3.531, 9.662], [2.183, 1.842, 8.032], [8.112, 10.235, 7.694], [0.698, 2.908, 6.111], [5.92, 9.2, 9.308], [9.8, 2.844, 6.958], [7.906, 6.586, 10.379], [1.025, 1.784, 9.149], [5.594, 0.103, 7.225], [2.604, 4.697, 11.422], [8.634, 1.171, 10.691], [1.512, 9.627, 7.7], [5.466, 9.457, 10.868], [10.091, 1.973, 8.295], [8.936, 7.49, 9.594], [4.538, 4.092, 9.769], [7.318, 10.379, 5.239], [6.457, 1.118, 9.428], [4.181, 4.321, 11.377], [6.841, 10.004, 11.613], [7.854, 5.862, 5.954], [1.434, 7.113, 5.937], [9.527, 9.503, 12.046], [2.786, 8.588, 9.634], [1.994, 0.681, 5.671], [9.397, 4.352, 7.325], [0.201, 8.407, 11.737], [8.384, 10.071, 11.048], [1.19, 3.929, 11.407], [0.522, 5.168, 14.19], [5.157, 8.038, 11.536], [5.011, 2.874, 6.036], [5.503, 6.865, 5.736], [4.252, 7.87, 5.744], [8.489, 9.086, 9.756], [4.044, 10.327, 11.003], [1.49, 0.516, 10.085], [9.069, 6.907, 8.049], [4.816, 9.271, 5.028], [10.427, 7.648, 10.323], [5.173, 5.469, 11.899], [5.552, 2.399, 13.124], [2.5, 8.381, 8.092], [2.096, 2.129, 6.427], [8.59, 2.023, 6.228], [2.51, 9.852, 10.641], [5.71, 4.23, 5.455], [5.738, 3.947, 8.719], [10.142, 5.692, 12.932], [6.728, 2.329, 11.947], [7.255, 2.064, 10.456], [10.513, 5.059, 11.469], [1.685, 7.072, 7.556], [0.053, 6.23, 5.818], [9.991, 10.393, 5.945], [1.025, 9.971, 6.17], [4.286, 2.954, 12.247], [6.66, 10.376, 8.406], [6.28, 5.552, 6.242], [3.852, 8.416, 7.21], [5.303, 1.534, 5.154], [3.381, 3.003, 6.002], [5.571, 2.79, 7.581], [1.128, 8.597, 5.342], [0.845, 2.976, 12.666], [5.718, 0.02, 5.601], [2.946, 6.941, 5.251], [1.971, 4.578, 18.915], [7.067, 0.491, 18.476], [7.145, 8.423, 20.777], [10.696, 4.126, 17.098], [5.396, 7.01, 18.459], [7.143, 3.176, 20.778], [3.793, 4.527, 16.994], [8.896, 2.85, 22.589], [8.895, 8.102, 22.59], [5.393, 4.29, 21.072], [7.083, 2.069, 16.89], [1.93, 9.749, 18.971], [10.469, 0.537, 18.515], [10.644, 8.424, 20.773], [1.902, 0.408, 22.536], [8.894, 9.539, 21.063], [1.608, 6.85, 14.939], [2.137, 3.288, 17.324], [7.432, 4.811, 14.699], [10.647, 0.45, 20.582], [5.396, 0.408, 22.536], [3.641, 3.177, 20.779], [6.559, 6.554, 14.354], [0.53, 6.918, 16.678], [5.396, 9.538, 21.064], [5.381, 9.855, 18.929], [1.892, 2.848, 22.597], [10.088, 1.313, 16.343], [6.654, -0.462, 16.552], [7.144, 5.7, 20.587], [3.644, 6.954, 22.168], [8.806, 4.492, 18.849], [3.644, 1.701, 22.164], [4.936, 7.085, 13.286], [10.645, 1.704, 22.164], [5.28, 8.714, 14.484], [3.718, 0.515, 18.449], [1.89, 8.101, 22.591], [1.894, 4.289, 21.071], [10.595, 5.856, 18.431], [8.94, 1.839, 18.673], [3.647, 0.454, 20.576], [8.78, 9.873, 18.925], [3.756, 5.996, 18.438], [5.39, 2.848, 22.592], [7.217, 6.105, 18.469], [5.419, 3.202, 17.445], [10.647, 3.173, 20.778], [8.887, 0.411, 22.534], [1.978, 7.167, 18.793], [1.9, 5.661, 22.54], [1.893, 9.54, 21.063], [9.002, 6.958, 18.669], [3.649, 5.704, 20.584], [3.643, 8.428, 20.782], [10.644, 5.7, 20.587], [8.896, 5.66, 22.542], [10.612, 7.275, 12.931], [8.847, 3.207, 17.261], [7.142, 0.451, 20.578], [5.396, 8.098, 22.59], [7.145, 6.952, 22.168], [3.136, 6.624, 13.719], [10.732, 9.534, 17.108], [10.645, 6.956, 22.166], [7.214, 4.655, 16.748], [8.595, 5.363, 13.096], [7.142, 1.703, 22.162], [8.896, 4.29, 21.069], [5.394, 5.657, 22.546], [1.716, 1.706, 18.428], [5.483, 4.535, 18.937], [9.008, 3.417, 15.029], [3.831, 1.992, 16.989], [10.282, -0.42, 15.275], [1.799, 2.834, 15.317], [1.92, 8.483, 17.404], [8.221, 4.974, 11.135], [1.651, 9.132, 11.827], [1.203, 8.86, 14.892], [6.915, 8.549, 15.506], [3.009, 7.13, 16.445], [10.577, 0.871, 13.918], [4.253, 10.306, 15.087], [8.661, 9.25, 14.846], [5.451, 1.825, 18.854], [7.339, 7.328, 16.714], [6.077, 3.606, 14.12], [10.744, 2.711, 14.46], [6.644, 1.084, 15.37], [3.262, 9.758, 16.859], [6.07, 6.663, 10.554]]}, "run_times": ["melt and quench of 2 cells with the learned potential PET-MAD, 64 runs (164 atoms): 2,127 to 5,883 s each on 4 vCPUs (AMD EPYC, Intel Xeon).", "r²SCAN relaxation, 125 runs (164 atoms): 100 to 627 s each on 16 vCPUs (AMD EPYC, Intel Xeon).", "HSE06 single point, 4 runs (164 atoms): 667 to 823 s each on 16 vCPUs (AMD EPYC, Intel Xeon)."]}